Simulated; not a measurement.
{"series": "The intrinsic stacking fault on (1 1 1) in zinc-blende GaAs, by normal strain", "what_changes": "the normal strain", "about": "These values are gathered from the members' own records, and the series may have further members that aren't given here. A pair of members is compared in the methods that have both. The methods disagree on it if two put it in opposite orders, each by more than any stated margin, and it's otherwise too close to tell if one is within that margin. Signs are counted likewise. A percentage is null where the mean size is within the margin. Agreement between methods doesn't show that they're right.", "quantities": [{"quantity": "the fault's energy, in mJ/m²", "methods_and_checks": [{"for": ["−3% of normal strain", "+3% of normal strain"], "about": "r²SCAN relaxed a member in the DFT code, with plane waves and PAW, and any other functional is a single point on that structure, scaled to its own volume but for HSE06 and TASK. The strain lies along the normal, with the plane's lattice held. Every functional's energy is at r²SCAN's constant normal stress, and counts the work done against that, which is most of the strain's effect, so their agreement on it says little. Against measured intrinsic, I2 and single Shockley faults in 20 semiconductors, the median error was 10% (6 mJ/m²) in r²SCAN, 11% in HSE06, 18% in PBEsol and 29% in LDA. r²SCAN missed by a factor of 1.7 to 4.6 in ZnO, where it was low, and in GaN, InN, BeO, ZnS and ZnSe, where it was high. Other stackings' energies weren't checked. The effect of strain or of carriers hasn't been checked against measurements."}, {"for": ["none"], "about": "r²SCAN relaxed a member in the DFT code, with plane waves and PAW, and any other functional is a single point on that structure, scaled to its own volume but for HSE06 and TASK. Against measured intrinsic, I2 and single Shockley faults in 20 semiconductors, the median error was 10% (6 mJ/m²) in r²SCAN, 11% in HSE06, 18% in PBEsol and 29% in LDA. r²SCAN missed by a factor of 1.7 to 4.6 in ZnO, where it was low, and in GaN, InN, BeO, ZnS and ZnSe, where it was high. Other stackings' energies weren't checked."}], "members": [{"member": "−3% of normal strain", "r2SCAN": 73.5, "HSE06": 62.0, "PBEsol": 67.1, "LDA": 70.3}, {"member": "none", "r2SCAN": 53.2, "HSE06": 45.5, "PBEsol": 48.9, "LDA": 51.8}, {"member": "+3% of normal strain", "r2SCAN": 40.2, "HSE06": 35.0, "PBEsol": 38.1, "LDA": 40.7}], "agreement": {"margin": 2.0, "all methods": {"on_each_member's_sign": {"agree": 3, "disagree": 0}, "on_each_pair's_order": {"agree": 3, "disagree": 0}}, "HSE06 against r2SCAN": {"on_each_member's_sign": {"agree": 3, "disagree": 0}, "on_each_pair's_order": {"agree": 3, "disagree": 0}, "mean_difference": -8.13, "mean_absolute_difference_as_percent_of_the_mean_size": 14.6, "mean_absolute_difference_in_changes_between_members_as_percent_of_their_mean_size": 18.9}, "PBEsol against r2SCAN": {"on_each_member's_sign": {"agree": 3, "disagree": 0}, "on_each_pair's_order": {"agree": 3, "disagree": 0}, "mean_difference": -4.27, "mean_absolute_difference_as_percent_of_the_mean_size": 7.7, "mean_absolute_difference_in_changes_between_members_as_percent_of_their_mean_size": 12.9}, "LDA against r2SCAN": {"on_each_member's_sign": {"agree": 3, "disagree": 0}, "on_each_pair's_order": {"agree": 3, "disagree": 0}, "mean_difference": -1.37, "mean_absolute_difference_as_percent_of_the_mean_size": 3.1, "mean_absolute_difference_in_changes_between_members_as_percent_of_their_mean_size": 11.1}}}, {"quantity": "the narrowing of the gap in the repeated cell, in eV", "methods_and_checks": [{"for": ["−3% of normal strain", "+3% of normal strain"], "about": "Repeating the fault confines an edge that it doesn't bind, which lessens a narrowing or makes it negative. A lone fault has no such part. r²SCAN relaxed a member in the DFT code, with plane waves and PAW, and any other functional is a single point on that structure, scaled to its own volume but for HSE06 and TASK. Against 12 measured falls of an exciton's energy at stacking faults, HSE06's narrowing had a median error of 23% (0.03 eV). It was within 15% for six of seven faults in 4H-SiC and 78% too large for the (4,1) fault, and 31 to 52% too small in GaN, ZnO and GaAs. Other boundaries' levels weren't checked. Cells half as long again moved five narrowings by 0.02 eV (14%) on average, and more than doubled 3C-SiC's, which is polar. The effect of strain or of carriers hasn't been checked against measurements."}, {"for": ["none"], "about": "Repeating the fault confines an edge that it doesn't bind, which lessens a narrowing or makes it negative. A lone fault has no such part. r²SCAN relaxed a member in the DFT code, with plane waves and PAW, and any other functional is a single point on that structure, scaled to its own volume but for HSE06 and TASK. Against 12 measured falls of an exciton's energy at stacking faults, HSE06's narrowing had a median error of 23% (0.03 eV). It was within 15% for six of seven faults in 4H-SiC and 78% too large for the (4,1) fault, and 31 to 52% too small in GaN, ZnO and GaAs. Other boundaries' levels weren't checked. Cells half as long again moved five narrowings by 0.02 eV (14%) on average, and more than doubled 3C-SiC's, which is polar."}], "members": [{"member": "−3% of normal strain", "HSE06": 0.116, "r2SCAN": 0.101, "TASK": 0.114}, {"member": "none", "HSE06": 0.011, "r2SCAN": 0.012, "TASK": 0.01}, {"member": "+3% of normal strain", "HSE06": 0.012, "r2SCAN": 0.01, "TASK": 0.009}], "agreement": {"margin": 0.01, "all methods": {"on_each_member's_sign": {"agree": 1, "disagree": 0, "too_close_to_tell": 2}, "on_each_pair's_order": {"agree": 2, "disagree": 0, "too_close_to_tell": 1}}, "r2SCAN against HSE06": {"on_each_member's_sign": {"agree": 2, "disagree": 0, "too_close_to_tell": 1}, "on_each_pair's_order": {"agree": 2, "disagree": 0, "too_close_to_tell": 1}, "mean_difference": -0.00533, "mean_absolute_difference_as_percent_of_the_mean_size": 12.9, "mean_absolute_difference_in_changes_between_members_as_percent_of_their_mean_size": 15.2}, "TASK against HSE06": {"on_each_member's_sign": {"agree": 1, "disagree": 0, "too_close_to_tell": 2}, "on_each_pair's_order": {"agree": 2, "disagree": 0, "too_close_to_tell": 1}, "mean_difference": -0.002, "mean_absolute_difference_as_percent_of_the_mean_size": 4.3, "mean_absolute_difference_in_changes_between_members_as_percent_of_their_mean_size": 1.9}}}]}